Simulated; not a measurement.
{"formula": "Sr6MgIn5", "space_group": "Immm", "property": "Bader charges", "method": {"name": "r²SCAN, with Bader's analysis of the density", "program": "our DFT code", "known_error": "In our tests on over 100 crystals, our DFT code's and VASP's mean charges of an element differed by 0.01 e in the median, and by about 0.3 e at most, in perchlorates, where our DFT code's match a calculation with all the electrons."}, "notes": ["Sites are numbered by element in the order of the structure's list, and are given only where an element's atoms differ by 0.05 e or more.", "A Bader charge is not an oxidation state: in a salt it's usually smaller, and in an alloy it also counts how the atoms share the space.", "Our own script averages the atoms' charges, and gives any maximum of the density on a bond between two like atoms of a non-metal or metalloid to those atoms.", "Electrons between the atoms, as in an electride, count as an atom's unless the density has a maximum there."], "caution": "The crystal's structure or ground state is in some doubt; see the notes after the results.", "values": {"mean_charges_e": {"Sr": 1.26, "Mg": -0.43, "In": -1.42}, "charges_of_unlike_sites_e": {"In1": -1.52, "In2": -1.52, "In3": -1.28}, "mean_basin_volumes_Å3": {"Sr": 22.4, "Mg": 35.3, "In": 47.1}}, "structure": {"cell": {"a": 5.741, "b": 8.199, "c": 17.214}, "sites": [["Sr", "4g", 0, 0.2564, 0], ["Sr", "8l", 0, 0.2472, 0.3306], ["Mg", "2b", 0, 0.5, 0.5], ["In", "2c", 0.5, 0.5, 0], ["In", "4i", 0, 0, 0.1603], ["In", "4j", 0.5, 0, 0.334]], "relaxed_in": "r²SCAN", "starting_structure": "a calculated one from the Alexandria database"}, "ground_state": {"method": "r²SCAN", "program": "our DFT code", "energy_above_hull_meV_per_atom": 26, "magnetic_order": "ferrimagnetic", "kind_of_order_is_decided_in_this_method": false}, "notes_on_the_results": {"notes": ["The remaining notes are on the crystal's structure and ground state.", "DFT often gives a metal weak moments that the real one lacks, so this one's may not be real."]}, "run_times": {"this_property": ["Our DFT code, r²SCAN single point with Bader charges (12 atoms, 240 k-points, spin-polarised): 37 s on 16 vCPUs (AMD EPYC)."]}}